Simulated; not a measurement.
{"fragment": "Cu(cyclo[CCHCHCHCH])", "formula": "CuC5H4", "face": "θ-CuAl₂(101)", "about": "Part of a network of reactions for the thermal atomic layer deposition of CuAl2 on itself. The slab was cut from the crystal at rev-vdW-DF2's lattice (a = 6.044, c = 4.870 Å), and is 6.3 Å thick, with its lowest 42% of atoms held and Al and Cu outermost. In rev-vdW-DF2 its surface energy is 20% above that of the lowest face that was tried, (001), at chemical potentials midway between those of the film's equilibria with its two neighbouring solids. In rev-vdW-DF2's tests of this slab with Cl, CO and an adatom, a finer k-mesh than the energies' moved an energy of adsorption by up to 0.03 eV (2.5%), a wider cell (where the site was the same) by 0.01 eV (1.1%), and more held layers by 0.11 eV (10.4%), where the percentages are of those energies' mean size. By rev-vdW-DF2's static energies this ending would take up more Al even at the film's Al-poor limit, so a lone fragment here binds to a face that would probably be partly covered. The film is taken to be this form of the crystal, though it may grow in another, or be amorphous.", "method": "Plane-wave PAW DFT. rev-vdW-DF2 made the structures and vibrations, from starts that learned potentials proposed, and r²SCAN+rVV10, optB88-vdW and RPBE are single points on those structures. optB88-vdW is close kin to rev-vdW-DF2, so their agreement shows little, and RPBE has no dispersion, so it binds large fragments too weakly. A star marks what is adsorbed. Each fragment is alone in its cell on a clean face, where a film that grows is crowded and rough. Energies are electronic, with no zero-point energy unless they say so. The slab is Al48Cu24, with its lowest 30 atoms held, in a cell of 1.41 nm² by 22.5 Å, with a dipole correction. Its k-mesh is 2×2 shifted for structures and 3×3 shifted for energies, which are extrapolated from a Gaussian smearing of 0.2 eV. Each energy had a search for lower electronic states. rev-vdW-DF2's also tested for a magnet, and the other methods have spin only where it found one. Free molecules and solids were relaxed in rev-vdW-DF2 too, in cells and meshes of their own, and each method has one cutoff for them and the slab. Atoms count as bonded within 1.22 times the sum of their covalent radii plus 0.1 Å, and hollows of different stacking aren't told apart. Wavenumbers are with the slab held still, so by the reduced mass the stretch of a bond to one of its atoms is too low, by up to about half where that atom is much the lighter.", "search": "The learned potential PET-MAD relaxed 112 starts, which were made by docking it at random sites. It then tried 96 changes to the lowest. Another learned potential relaxed 144 more starts. DFT relaxed 5 of the proposed structures.", "known_errors": ["Against 9 binding energies of H, O and small molecules on Ru, Rh and Ir, derived from measurements, the mean absolute error was 0.33 eV (29% of the mean size) in rev-vdW-DF2, 0.49 (43%) in r²SCAN+rVV10, 0.33 (29%) in optB88-vdW and 0.29 (25%) in RPBE. In rev-vdW-DF2, all of them were too strong. RPBE's error is mostly that of NH₃ and two alkanes, which it binds too weakly or not at all. In rev-vdW-DF2, 7 differences between them of over 0.2 eV (0.61 on average) were 25% off, and 100% had the right sign. So rev-vdW-DF2 missed our pass mark (0.2 eV and 25%, with differences under 50% off and 85% right in sign). Trends between faces are barely tested. No measured case had a halogen, a precursor or a large ligand, or was on Mo or a compound.", "In all 26 whole reactions that were checked against tabulated enthalpies (of metal halides, carbonyls and RuO₄), all four methods put the way from the gaseous precursor to the film too far uphill, by a mean 1.6 to 1.9 eV a molecule (47% to 57% of the mean size). Their spread doesn't show this error, and how it's shared among the steps is unknown.", "A random 75 early fragments were searched again, about three times as hard and from another seed. In rev-vdW-DF2 that found a state over 0.1 eV lower (3% of a mean formation energy) in 6 of them, by at most 0.8 eV. The larger ones among them had had about 50 to 65 starts on PET-MAD, where later ones have 112."], "first_starts_that_became_something_else_on_PET-MAD": {"Cu* + cyclo[CCHCHCHCH]*": 3}, "formation_energy_eV": {"reaction": "Cu(solid) + 5 CH4(g) → Cu(cyclo[CCHCHCHCH])* + 8 H2(g)", "rev-vdW-DF2": 5.88, "r²SCAN+rVV10": 6.54, "optB88-vdW": 5.85, "RPBE": 7.02, "range": "1.17 eV, 19% of their mean size (0.69 eV without RPBE)", "signs": "agree"}, "in_rev-vdW-DF2": {"bonded": "Cu to 5 Al and 1 Cu; C to 1 Al and 1 Cu; C to 1 Al", "bonds_to_the_slab_Å": {"Cu1–Al(s)": [2.47, 2.53, 2.55, 2.58, 2.94], "Cu1–Cu(s)": [2.61], "C2–Cu(s)": [2.02], "C2–Al(s)": [2.05], "C3–Al(s)": [2.5]}, "own_bonds_Å": {"C2–C3": 1.42, "C3–C5": 1.42, "C5–C7": 1.39, "Cu1–C9": 2.13, "C2–C9": 1.49, "C7–C9": 1.44}, "bader_charge_e": -1.75, "bader_charges_e": {"Cu1": -0.76, "C2": -0.69, "C3": -0.13, "C5": -0.04, "C7": -0.05, "C9": -0.21}, "work_function_eV": {"clean": 4.6, "with_it": 4.54}, "d_band_centre_of_the_bonded_atoms_when_clean_eV": -3.3, "largest_move_of_a_slab_atom_Å": 0.18, "wavenumbers_cm-1": "67 79 97 117 148 171 196 225 360 588 626 699 743 815 819 830 890 983 1018 1050 1090 1158 1243 1306 1378 1447 3027 3077 3112 3129", "poses_and_their_eV_above_it_on_the_structures_mesh": [["Cu to 5 Al and 1 Cu; C to 1 Al and 1 Cu; C to 1 Al", 0.0], ["Cu to 4 Al and 1 Cu; C to 1 Al and 1 Cu; C to 1 Cu", 0.06], ["Cu to 5 Al and 1 Cu; C to 1 Al (×2); C to 1 Cu", 0.1], ["Cu to 5 Al and 1 Cu; C to 1 Al (×2)", 0.15]], "structure_Å": "Cu1 0.00 0.00 0.47; C2 -0.98 -2.60 1.43; C3 -2.15 -2.58 2.24; H4 -3.01 -3.23 2.09; C5 -2.04 -1.60 3.26; H6 -2.79 -1.38 4.01; C7 -0.81 -0.96 3.12; H8 -0.41 -0.19 3.78; C9 -0.13 -1.50 1.98; H10 0.96 -1.56 1.95; Al(s) 0.43 0.23 -1.95; Al(s) 1.52 -2.16 -0.82; Al(s) -1.62 1.69 -0.53; Cu(s) 2.50 0.13 -0.28; Al(s) -1.96 -1.59 -0.05; Al(s) 1.13 2.22 0.02; Cu(s) -0.48 -3.76 -0.14"}, "run_times": ["a search for a fragment's poses with the learned potential PET-MAD (82 atoms): 631 s on 16 vCPUs (Intel Xeon).", "relaxations with a learned potential, and not DFT (82 atoms): 11 s on one shared H100.", "rev-vdW-DF2 relaxation of a slab, 6 runs (72 to 82 atoms): 53 to 227 s each on 16 vCPUs (AMD EPYC, Intel Xeon).", "rev-vdW-DF2 single point on a slab, with a search for lower electronic states, 4 runs (72 to 82 atoms): 18 to 820 s each on 16 vCPUs (AMD EPYC, Intel Xeon).", "r²SCAN+rVV10 single point on a slab, with a search for lower electronic states, 2 runs (72 to 82 atoms): 152 to 331 s each on 16 vCPUs (Intel Xeon).", "optB88-vdW single point on a slab, with a search for lower electronic states, 2 runs (72 to 82 atoms): 28 to 52 s each on 16 vCPUs (AMD EPYC, Intel Xeon).", "RPBE single point on a slab, with a search for lower electronic states, 2 runs (72 to 82 atoms): 21 to 107 s each on 16 vCPUs (AMD EPYC, Intel Xeon).", "rev-vdW-DF2 force constants of an adsorbate by finite differences in the DFT code, 2 runs (82 atoms): 786 to 906 s each on 16 vCPUs (Intel Xeon)."]}